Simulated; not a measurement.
{"formula": "La3YAu2", "space_group": "Pmc2_1", "property": "optical response and colour of a metal", "method": {"name": "r²SCAN", "program": "dft", "known_error": "In our tests on 21 metals, its reflectance near 633 nm missed the measured one by 4 percentage points in the median, but by 19 to 28 in copper, TiN and AuAl₂, and in an earlier test by 38 in VN."}, "notes": ["The spectrum is that of independent particles, without local fields or spin–orbit coupling. The free electrons' damping isn't calculated, but taken as 0.1 eV. The transitions between bands are smeared by 0.1 eV, and their lifetimes, which would smooth peaks and dips, are left out.", "A reflectance is a flat surface's at normal incidence, and the colour is that of its mirror reflection in daylight. They and ε are means over polarisations. The film is free-standing and has that mean ε, and the sunlight is AM1.5G. The sphere is far smaller than the wavelength, and a value for a range is a mean over photon energy.", "r²SCAN puts the filled d bands of Au too high, so any transitions from them begin too low, in a true metal by some tenths of an eV. r²SCAN misplaces the f levels of La, so the transitions from or to them are unreliable.", "The lowest plasmon is taken as the first energy at which ε₁ rises through zero with an ε₂ under 2, or under 5 if that zero is sharp. The strongest peak of energy loss can lie far higher. Over 8 eV ε₁ often grazes zero, so the plasmon can be many eV wide, and another zero could have counted. Its energy hasn't been tested against measurement."], "structure": {"cell": {"a": 5.153, "b": 9.466, "c": 7.279}, "sites": [["La", "2a", 0, 0.082, 0], ["La", "2a", 0, 0.3378, 0.3512], ["La", "2b", 0.5, 0.1615, 0.655], ["Y", "2b", 0.5, 0.4255, 0.006], ["Au", "2a", 0, 0.3535, 0.7742], ["Au", "2b", 0.5, 0.163, 0.2337]], "relaxed_in": "r²SCAN", "starting_structure": "a calculated one from the Alexandria database"}, "values": {"unscreened_plasma_energy_of_free_electrons_eV": 2.58, "least_unscreened_plasma_energy_over_polarisations_eV": 1.93, "polarisation_of_plasmon_and_onset": "along c", "lowest_plasmon_eV": 11.23, "interband_onset_eV": null, "reflectance_percent": {"450 nm": 56, "550 nm": 62, "633 nm": 61, "650 nm": 62}, "permittivity_at_633_nm": {"ε1": -6.7, "ε2": 21}, "interband_ε2": {"0.5 eV": 46, "0.75 eV": 39, "1 eV": 38, "1.25 eV": 34, "1.5 eV": 30, "2 eV": 20, "3 eV": 8.4, "5 eV": 5.7}, "plasmonic_quality_−ε1/ε2_at_633_nm": 0.32, "colour_CIELAB": {"L*": 82, "a*": -2, "b*": 5, "C*": 5}, "sunlight_absorbed_by_an_opaque_piece_percent": 40, "daylight_through_a_10_nm_film_percent": 25, "width_of_hyperbolic_range_eV": 0.0, "absorption_of_a_small_sphere_in_water_um2_per_um3": {"400 to 700 nm": 21, "700 to 1350 nm": 4.5}, "mean_interband_ε2_from_800_to_2500_nm": 37}, "ground_state": {"method": "r²SCAN", "program": "dft", "energy_above_hull_meV_per_atom": 22, "magnetic_order": "none"}, "notes_on_the_results": {"notes": ["The free electrons' plasma energy is 2.58 eV (2.8 along a, 1.9 along b and 2.9 along c). The plasmon is given for light polarised along c, where the crystal conducts best. That polarisation's ε₁ first rises through zero at 0.56 eV, but with an ε₂ of 44 that is too damped to count as a plasmon. The lowest zero that is sharp, or has little loss, is the plasmon at 11.23 eV.", "For light polarised along c, the ε₂ of the transitions between bands is already over 1 at 0.3 eV, the lowest energy that is looked at, so no onset is given. A clear window, in which it stays under 1 just above the plasmon, is looked for only where the plasmon lies under 5 eV.", "At 633 nm, depending on the polarisation, it reflects 60% along a, 63% along b and 60% along c, a contrast of 2 points by the unrounded values.", "The absorption of a small sphere of it in water has no strong, clear peak between 0.5 and 5 eV, but rises to 65 μm² per μm³ by 5 eV. The sphere's plasmon needs ε₁ near −3.5 and a small ε₂.", "From 5.22 eV to 5.87 eV, ε₁ is negative for one polarisation and positive for another, and that is the widest of several such stretches. But to count as hyperbolic it has to be larger in size than ε₂ in both, and no such range is 0.05 eV wide. Within that stretch it comes nearest at 5.71 eV, where ε is 0.67 + 5.9i along a, 0.00 + 6.4i along b and −0.61 + 5.6i along c."]}, "run_times": {"this_property": ["r²SCAN single point with independent-particle optics (12 atoms, 168 k-points, 84-point k-mesh for the optics, 262 bands, k·p interpolation between the k-points): 4.1 min on 4 vCPUs (AMD EPYC)."]}}